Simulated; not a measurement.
{"formula": "SrLa2Te4", "space_group": "Cmcm", "property": "electric field gradients and quadrupole couplings", "method": {"name": "r²SCAN+rVV10", "program": "dft", "known_error": "In our tests on 74 crystals, 83 quadrupole couplings of various elements lay typically 10% from the measured ones, and within 25% four times in five, though small ones can be far off."}, "notes": ["The gradients are for atoms at rest. Vzz is the tensor's principal value of largest size. A coupling is the size of eQVzz/h, for the isotope's tabulated quadrupole moment Q (Stone, IAEA, INDC(NDS)-0833, 2021). A site's number counts its element's sites in the structure's order.", "Spin–orbit coupling is left out, which can move the gradients at and beside Te. In our tests it moved some heavy elements' by next to nothing, and Bi's in Bi₂Se₃ by over half.", "The remaining notes are on the crystal's structure and ground state.", "Without spin–orbit coupling, a narrow gap in r²SCAN+rVV10 of a compound of Sb, Te, Hg or Tl can be too wide as well as too narrow.", "With spin–orbit coupling a gap in r²SCAN+rVV10 is usually too narrow, so it needn't be nearer the real one than the gap without."], "structure": {"cell": {"a": 4.563, "b": 15.027, "c": 15.546}, "sites": [["Sr", "4c", 0, 0.1147, 0.25], ["La", "8f", 0, 0.3655, 0.0701], ["Te", "4a", 0, 0, 0], ["Te", "4c", 0, 0.4587, 0.25], ["Te", "8f", 0, 0.2745, 0.6204]], "relaxed_in": "r²SCAN+rVV10", "starting_structure": "a calculated one from the Alexandria database"}, "values": {"sites": {"Sr": {"Vzz_1e21_V_per_m2": 4.73, "asymmetry": 0.48, "isotope": "87Sr", "quadrupole_coupling_size_MHz": 34.9, "highest_NQR_line_MHz": 5.7}, "La": {"Vzz_1e21_V_per_m2": -3.96, "asymmetry": 0.29, "Vzz_axis": "towards a neighbouring Te", "isotope": "139La", "quadrupole_coupling_size_MHz": 19.7, "highest_NQR_line_MHz": 4.19}, "Te1": {"Vzz_1e21_V_per_m2": 2.5, "asymmetry": 0.77}, "Te2": {"Vzz_1e21_V_per_m2": 3.9, "asymmetry": 0.11}, "Te3": {"Vzz_1e21_V_per_m2": -5.0, "asymmetry": 0.2}}}, "ground_state": {"method": "r²SCAN+rVV10", "program": "dft", "energy_above_hull_meV_per_atom": 75, "magnetic_order": "none"}, "notes_on_the_results": {"notes": ["The remaining notes are on the crystal's structure and ground state.", "The crystal lies 75 meV per atom above another structure of this formula, one built by analogy in space group I-42d."]}, "run_times": {"this_property": ["r²SCAN+rVV10 single point with electric field gradients (14 atoms, 80 k-points): 45 s on 4 vCPUs (AMD EPYC)."]}}